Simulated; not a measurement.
{"formula": "GeS2", "space_group": "I-42d", "property": "phonon-limited carrier mobility", "of": {"carriers": "electrons"}, "method": {"name": "Iterated Boltzmann equation with all phonons and electron–phonon matrix elements in PBEsol at the structure given, dipoles and quadrupoles included, on bands that our own script fitted to HSE06's, with spin–orbit coupling in the bands but not in the permittivities", "program": "ABINIT 10.8.3, and our DFT code for HSE06's bands", "known_error": "It leaves out defects, dopants and two-phonon scattering, and in our tests on ten mobilities it gave 0.7 to 3.2 times the measured value, and typically 1.7 times."}, "notes": ["The conductivity mass is the harmonic mean over three axes.", "Values without an axis are means over directions.", "The acoustic phonons' share is that of the resistivity's mean over directions, on the coarser mesh of wavevectors.", "The remaining notes are on the crystal's structure and ground state.", "The measured crystal that matches it was made under high pressure, and may be only metastable at normal pressure.", "A real form can lie above another if it is made at high pressure or temperature. DFT can also misrank two forms, as r²SCAN puts rutile above anatase, and hcp Co above bcc.", "The gap in r²SCAN is typically 20 to 30% too narrow, by our tests."], "caution": "Some of these results are doubtful; see the notes after them.", "values": {"drift_mobility_300K_cm2_per_V_s": 15, "drift_mobility_by_axis_300K_cm2_per_V_s": {"a": 12, "c": 20}, "weighted_mobility_300K_cm2_per_V_s": 47, "diffusion_coefficient_300K_cm2_per_s": 0.39, "momentum_relaxation_time_300K_fs": 8.8, "acoustic_branches_share_of_resistance_to_nearest_5_percent": 0, "conductivity_mass_300K_in_electron_masses": 1.1, "conductivity_mass_by_axis_300K_in_electron_masses": {"a": 1.4, "c": 0.73}, "density_of_states_mass_of_all_valleys_300K_in_electron_masses": 2.2, "effective_density_of_states_300K_1e19_per_cm3": 8.1, "modelled_seebeck_coefficient_at_1e18_per_cm3_300K_microvolt_per_K": -530, "modelled_highest_power_factor_300K_microwatt_per_cm_K2": 4.5, "electronic_permittivity": 5.1, "static_permittivity": 8.2, "highest_phonon_energy_meV": 52}, "structure": {"cell": {"a": 5.676, "c": 9.021}, "sites": [["Ge", "4a", 0, 0, 0], ["S", "8d", 0.2282, 0.25, 0.125]], "relaxed_in": "r²SCAN", "starting_structure": "a measured one from the Crystallography Open Database"}, "ground_state": {"method": "r²SCAN", "program": "our DFT code", "energy_above_hull_meV_per_atom": 7, "magnetic_order": "none"}, "notes_on_the_results": {"notes": ["The electrons lie in four valleys near k = (0.13, 0, 1) in the cell's reciprocal vectors. The band's next minimum is 0.15 eV further from the gap, in one valley at Γ. The valleys' places and number are PBEsol's.", "The permittivities are PBEsol's, with its gap widened by 1.18 eV, as much as HSE06 widens it between PBEsol's edges. 1/ε∞ − 1/ε₀, together with the polar phonons' energy, sets how strongly those of long wavelength scatter. At shorter wavelengths the scattering keeps more of PBEsol's own screening.", "The Seebeck coefficient and the power factor are from a model with these carriers alone, in which the conductivity is a power of the energy, fitted to the Boltzmann equation's solution. The power factor is the highest within the doping that the model covers, at about 7 × 10¹⁹ per cm³. The model leaves out scattering by dopants, screening by their carriers, and phonon drag. In our tests on 19 samples of seven crystals, within the doping that it covers, it gave 0.3 to 1.4 times the measured Seebeck coefficients, and typically 0.8 times. It gave 1.2 to 6 times four measured power factors. Whether a crystal with so wide a gap can be doped that far isn't calculated. With a third as many wavevectors the power factor is 21% higher.", "With PBEsol's own bands (conductivity mass 1.1 mₑ) and electronic permittivity (5.9), the mobility would be about the same. With a third as many wavevectors for the carriers, the mobility is 5% higher. That is for the mean. The coarser mesh gives 12 in the basal plane and 21 along c.", "The remaining notes are on the crystal's structure and ground state.", "Its volume ends 6% larger than in the measured structure from which it began, which is beyond the usual error.", "The crystal lies 7 meV per atom above another structure of this formula, a measured one (COD 2106673) in space group P2_1/c, whose strongest bonds, judged by their lengths, form layers."]}, "run_times": {"this_property": ["ABINIT, PBEsol search for band valleys with its ground state (6 atoms, bands with spin–orbit coupling): 16 min on 32 vCPUs (Intel Xeon).", "ABINIT, PBEsol DFPT electron–phonon coupling with its ground state and iterative Boltzmann mobilities (6 atoms, 3×3×3 q-mesh, k-meshes up to 24×24×24 near the band edge, bands with spin–orbit coupling): 61 min on 60 vCPUs (AMD EPYC)."]}}